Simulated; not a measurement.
{"formula": "ZrMo2O8", "space_group": "C2/c", "property": "large polarons", "method": {"name": "r²SCAN, by Fröhlich's model and Feynman's solution of it, from the band masses, the Born charges and the vibrations at Γ", "program": "dft", "known_error": "In our tests on six simple semiconductors and halides, the electrons' coupling lay within 20% of the value that follows from measurements in five (listed by Devreese, arXiv:cond-mat/0004497) and was half of it in CuCl (whose measured phonon we took from memory), and holes, edges of d or f bands and compounds of Pb, Bi or Po weren't tested."}, "notes": ["Masses are in electron masses, at the polar phonons' energy from each band edge, and α is the Fröhlich coupling. The model leaves out short-range forces, which can trap a carrier whatever its α.", "Here k is in the reciprocal vectors of the cell that is given.", "The remaining notes are on the crystal's structure and ground state.", "In a wide-gap oxide of Ti, V, Nb, Ta, Mo or W, the gap in r²SCAN is typically 0 to 15% below the measured edge of absorption, by our tests."], "caution": "Some of these results are doubtful; see the notes after them.", "structure": {"cell": {"a": 11.479, "b": 7.92, "c": 7.48, "beta": 122.27}, "sites": [["Zr", "4e", 0, 0.0198, 0.25], ["Mo", "8f", 0.2171, 0.2782, 0.7584], ["O", "8f", 0.0938, 0.1135, 0.5805], ["O", "8f", 0.1323, 0.4619, 0.6656], ["O", "8f", 0.1465, 0.2035, 0.2871], ["O", "8f", 0.1537, 0.1645, 0.9384]], "relaxed_in": "r²SCAN", "starting_structure": "a measured one from the Crystallography Open Database"}, "values": {"electron_frohlich_coupling": 2.84, "electron_polaron_binding_meV": 215, "electron_polaron_mass_m_e": 3.8, "hole_frohlich_coupling": null, "hole_polaron_binding_meV": null, "hole_polaron_mass_m_e": null, "mean_longitudinal_polar_phonon_meV": 73}, "ground_state": {"method": "r²SCAN", "program": "dft", "energy_above_hull_meV_per_atom": 0, "magnetic_order": "none"}, "notes_on_the_results": {"notes": ["ε∞ is 4.55 and ε₀ is 13.6, and 1/ε∞ − 1/ε₀, as a mean over directions, is 0.145. The longitudinal polar modes that screen most lie between 40 and 115 meV.", "Electrons, at Γ: the conductivity mass is 2.0, and α uses ⟨√m⟩² = 1.9. Summed over the polar modes, α is 2.84, and with a mean phonon of 73 meV the length √(ħ/2mω) is 5.2 Å. The polaron is bound by 215 meV, and its mass is 3.8. So heavy a carrier, with so short a length, may really be a small polaron, which this model doesn't describe.", "Holes, at the zone-boundary point k = (1, 0, 0): the conductivity mass is 2.7, and α uses ⟨√m⟩² = 2.5. Summed over the polar modes, α is 3.26, and with a mean phonon of 73 meV the length √(ħ/2mω) is 4.6 Å. The polaron is bound by 248 meV, and its mass is 6.0. With the band's anisotropy, the coupling adds to the polaron's mass, to first order, as α = 3.65 would in a round band. By direction and band, the masses run from about 1.4 to 6.6 or more, so one mass stands for them only roughly. So heavy a carrier, with so short a length, may really be a small polaron, which this model doesn't describe. Many carriers would lie further from the edge than the band was followed, so the conductivity mass and the polaron's mass are rough. The band is no ellipsoid, and by a rough estimate its warping could change the polaron's mass by a tenth to a fifth. None of these numbers for the holes counts as a value, since in r²SCAN another valley at a point near k = (0.14, 0, 0.38), or a flat stretch of the band, lies within 0.05 eV of their edge, and the model leaves that out.", "Each band within 0.12 eV of an edge is calculated out to 0.4 Å⁻¹ from it, and interpolated smoothly between the calculated directions. The conductivity mass is from the carriers' mean squared speed in those bands, by Boltzmann's weights. Their kT is set to two fifths of the phonons' energy, so that a parabolic band's current would be carried at that energy.", "For the coupling and the range of masses, a band is taken as a parabola in each direction, which understates α and the polaron's mass where it flattens further out. Where it doesn't reach the phonons' energy, the parabola is fitted where it comes nearest to that, and is rough. In the coupling, a split-off band counts by its Boltzmann factor at 300 K, or is left out if it's over 0.04 eV away and flat in some direction. A polaron's mass is the conductivity mass times the factor that Feynman's whole solution gives for the ellipsoid that best fits its band."]}, "run_times": {"this_property": ["r²SCAN DFPT Γ-point phonons, permittivity and Born charges with their ground state (22 atoms, 36 k-points, 36-point k-mesh for the density and further k-points of its own for the field's response): 46 s on 16 vCPUs (AMD EPYC).", "r²SCAN single point with band energies, 2 runs (22 atoms, 36 k-points, bands at 105 k-points): 9 to 11 s each on 16 vCPUs (AMD EPYC).", "r²SCAN single point with band energies, 3 runs (22 atoms, 36 k-points): from 9 s (bands at 6 k-points) to 13 s (bands at 15 k-points) on 4 vCPUs (AMD EPYC), summing to 34 s.", "Together these used 20 vCPU-minutes."]}}